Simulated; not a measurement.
{"step": "CCO* → CO* + C*", "face": "Pt(111)", "about": "Part of a network of reactions for the thermal atomic layer deposition of Pt on itself. The slab was cut from the crystal at rev-vdW-DF2's lattice (a = 3.954 Å), and is 6.8 Å thick, with its lowest 50% of atoms held. In rev-vdW-DF2's tests of this slab with Cl, CO and an adatom, a finer k-mesh than the energies' moved an energy of adsorption by up to 0.02 eV (1.5%), a wider cell (where the site was the same) by 0.03 eV (1.7%), and more held layers by 0.04 eV (2.7%), where the percentages are of those energies' mean size.", "method": "Plane-wave PAW DFT in our DFT code. rev-vdW-DF2 made the structures and vibrations, from starts that learned potentials proposed, and r²SCAN+rVV10, optB88-vdW and RPBE are single points on those structures. optB88-vdW is close kin to rev-vdW-DF2, so their agreement shows little, and RPBE has no dispersion, so it binds large fragments too weakly. A star marks what is adsorbed. Each fragment is alone in its cell on a clean face, where a film that grows is crowded and rough. Energies are electronic, with no zero-point energy unless they say so. The slab is Pt76, with its lowest 38 atoms held, in a cell of 1.29 nm² by 22.5 Å, with a dipole correction. Its k-mesh is 2×2 shifted for structures and 3×3 shifted for energies, which are extrapolated from a Gaussian smearing of 0.2 eV. Each energy had a search for lower electronic states. rev-vdW-DF2's also tested for a magnet, and the other methods have spin only where it found one. Wavenumbers are with the slab held still, so by the reduced mass the stretch of a bond to one of its atoms is too low, by up to about half where that atom is much the lighter. Reactants and products are each at their lowest found, and apart, from runs that aren't among those timed here. Atoms count as bonded within 1.22 times the sum of their covalent radii plus 0.1 Å, and hollows of different stacking aren't told apart.", "search": "The learned potential PET-MAD began 18 scans and 40 guesses with the bonds half made, and refined the lowest, which it also tried at 24 other places. Another learned potential climbed from 32 copies of the lowest tops. DFT tried 2 of the lowest paths, and a lower one may exist. Moves between sites and conformers are taken to be faster than the step. One calculator jumped between all these structures, which is the likely cause of any warning on its trajectory's energy.", "known_errors": ["Against 15 barriers of small molecules on Ru, Rh, Ir and NiAl, derived from measurements (three are those of functionals that match molecular beams, one of them RPBE), the mean absolute error was 0.41 eV (46% of the mean size) in rev-vdW-DF2, 0.50 (55%) in r²SCAN+rVV10, 0.35 (39%) in optB88-vdW and 0.16 (18%) in RPBE. On average rev-vdW-DF2 put the 7 from the gas 0.56 eV (77%) too low, the 5 splittings on the surface 0.29 eV (31%) too low and the 3 recombinations 0.28 eV (22%) too high. In rev-vdW-DF2, 29 differences between them of over 0.2 eV (0.87 on average) were 58% off, and 86% had the right sign. So rev-vdW-DF2 missed our pass mark (0.2 eV and 25%, with differences under 50% off and 85% right in sign). RPBE met it. Trends between faces are barely tested. No measured case had a halogen, a precursor or a large ligand, or was on Mo or a silicide.", "No measured case had B, Si, P, a bare cluster or a C–C scission, and the error in an energy of formation grows with each atom.", "A random 162 steps were searched again on PET-MAD alone, about three times as hard and from another seed. In rev-vdW-DF2 its top was over 0.1 eV lower (about 14% of a typical barrier) in 24, and that much higher in 11. Only 10 of the lower ones were converged saddles that lead to the products, and those were at most 0.5 eV lower.", "As a test of the program alone, VASP made r²SCAN+rVV10 single points on the same structures for 1099 steps of smaller fragments without spin. Its barriers differed from our DFT code's by a mean 0.004 eV (0.6% of their mean size), and by at most 0.03."], "outcome": "The top is a saddle that was converged on DFT's forces, with a negative curvature along its mode. DFT relaxations from its two sides gave the structures before and after it. Those could stop at 0.05 eV/Å, so either may be a shelf and no true minimum.", "top_above_the_reactants_eV": {"rev-vdW-DF2": 0.84, "r²SCAN+rVV10": 0.74, "optB88-vdW": 0.9, "RPBE": 0.92, "range": "0.18 eV, 21% of their mean size (0.16 eV without RPBE)"}, "reaction_energy_eV": {"rev-vdW-DF2": -0.63, "r²SCAN+rVV10": -0.85, "optB88-vdW": -0.56, "RPBE": -0.47, "range": "0.38 eV, 61% of their mean size (0.29 eV without RPBE)", "signs": "agree"}, "rates": {"about": "By transition-state theory, at kT/h over the highest in free energy of the top and the two sides, with no tunnelling, diffusion or count of equivalent paths. Where two fragments meet, a constant is per site, and is to be multiplied by both coverages. The adsorbate's atoms vibrate harmonically on a rigid slab, with imaginary modes and those under 50 cm⁻¹ raised to that, which understates the entropy of what is loosely bound.", "°C": [200, 300, 400], "forward": {"rev-vdW-DF2_zero_point_change_to_the_top_eV": -0.07, "rev-vdW-DF2_prefactor_over_the_top_at_300_°C_per_s": "3.5e+12", "log10_rate_constant_per_s": {"rev-vdW-DF2": [4.2, 5.7, 6.8], "r²SCAN+rVV10": [5.3, 6.6, 7.6], "optB88-vdW": [3.6, 5.2, 6.3], "RPBE": [3.4, 5.1, 6.2], "range": [1.9, 1.5, 1.4], "range_without_RPBE": [1.7, 1.4, 1.3]}}, "backward": {"rev-vdW-DF2_zero_point_change_to_the_top_eV": -0.01, "rev-vdW-DF2_prefactor_over_the_top_at_300_°C_per_s": "1.6e+13", "log10_rate_constant_per_s": {"rev-vdW-DF2": [-2.4, 0.4, 2.3], "r²SCAN+rVV10": [-3.6, -0.6, 1.5], "optB88-vdW": [-2.3, 0.4, 2.4], "RPBE": [-1.5, 1.1, 2.9], "range": [2.1, 1.7, 1.4], "range_without_RPBE": [1.3, 1.0, 0.9]}}}, "in_rev-vdW-DF2": {"apart": {"CCO*": "C to 3 Pt", "C*": "C to 3 Pt", "CO*": "C to 3 Pt"}, "along_the_path": {"before": {"eV_against_the_top_on_the_structures_mesh": -0.77, "parting_C1–C2_Å": 1.4, "bonded": "C to 3 Pt; C to 1 Pt"}, "top": {"eV_against_the_top_on_the_structures_mesh": 0.0, "parting_C1–C2_Å": 1.97, "bonded": "C to 3 Pt; C to 1 Pt"}, "after": {"eV_against_the_top_on_the_structures_mesh": -1.38, "parting_C1–C2_Å": 4.94, "bonded": "C to 3 Pt (×2)"}}, "at_the_top": {"bonds_to_the_slab_Å": {"C1–Pt(s)": [1.9, 1.9, 2.19], "C2–Pt(s)": [1.9]}, "own_bonds_Å": {"C2–O3": 1.16}, "bader_charge_e": -0.25, "bader_charges_e": {"C1": -0.27, "C2": 1.08, "O3": -1.05}, "work_function_eV": {"clean": 5.95, "with_it": 5.91}, "d_band_centre_of_the_bonded_atoms_when_clean_eV": -2.18, "largest_move_of_a_slab_atom_Å": 0.32, "wavenumbers_cm-1": "436i 56 156 281 403 421 545 668 1980", "structure_Å": "C1 0.00 0.00 0.99; C2 -0.65 -1.51 2.07; O3 -0.68 -1.57 3.22; Pt(s) -0.81 -1.87 0.21; Pt(s) -1.14 1.21 0.09; Pt(s) 1.67 -0.01 0.09"}}, "run_times": ["a search for a fragment's poses with the learned potential PET-MAD (79 atoms): 594 s on 16 vCPUs (Intel Xeon).", "a search for a step's saddles with the learned potential PET-MAD (79 atoms): 613 s on 16 vCPUs (Intel Xeon).", "rev-vdW-DF2 search for a saddle and its ends in our DFT code, with the learned potential PET-MAD choosing the steps (79 atoms): 5,266 s on 16 vCPUs (Intel Xeon).", "rev-vdW-DF2 relaxation of a slab in our DFT code (76 atoms): 85 s on 16 vCPUs (Intel Xeon).", "rev-vdW-DF2 single point on a slab in our DFT code, with a search for lower electronic states, 3 runs (76 to 79 atoms): 46 to 507 s each on 16 vCPUs (AMD EPYC, Intel Xeon).", "r²SCAN+rVV10 single point on a slab in our DFT code, with a search for lower electronic states, 2 runs (76 to 79 atoms): 201 to 208 s each on 16 vCPUs (AMD EPYC).", "optB88-vdW single point on a slab in our DFT code, with a search for lower electronic states, 2 runs (76 to 79 atoms): 71 to 74 s each on 16 vCPUs (AMD EPYC).", "RPBE single point on a slab in our DFT code, with a search for lower electronic states, 2 runs (76 to 79 atoms): 78 to 182 s each on 16 vCPUs (AMD EPYC, Intel Xeon).", "searches for saddles and their ends with a learned potential, and not DFT (79 atoms): 31 s on one shared H100.", "rev-vdW-DF2 force constants of an adsorbate by finite differences in our DFT code (79 atoms): 367 s on 16 vCPUs (AMD EPYC)."]}